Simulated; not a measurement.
{"formula": "ZrCoAl5", "space_group": "P4/mmm", "property": "plasma frequency and Fermi velocity", "method": {"name": "r²SCAN", "program": "The DFT code and BoltzTraP2 26.3.1", "known_error": "In our tests on 28 metals, its plasma frequencies missed the measured ones by 13% in the median and were mostly too high, most of all in the magnets Fe and FeSn, at 1.7 and 2.6 times the measured."}, "notes": ["BoltzTraP2 interpolated the bands from 440 irreducible k-points. The sums over the Fermi surface are at 300 K, without spin–orbit coupling. The plasma frequency is Drude's, unscreened. All electrons are taken to have one mean free path λ, which isn't calculated. Correlations that make electrons heavier are left out."], "structure": {"cell": {"a": 4.091, "c": 6.668}, "sites": [["Zr", "1a", 0, 0, 0], ["Co", "1b", 0, 0, 0.5], ["Al", "1c", 0.5, 0.5, 0], ["Al", "4i", 0, 0.5, 0.3066]], "relaxed_in": "r²SCAN", "starting_structure": "a calculated one from the Open Quantum Materials Database"}, "values": {"plasma_frequency_eV": 4.87, "rms_fermi_velocity_1e5_m_per_s": 7.25, "resistivity_times_mean_free_path_1e-16_ohm_m2": 15.5, "lowest_plasma_frequency_eV": 3.69, "highest_plasma_frequency_eV": 5.36, "resistivity_times_mean_free_path_along_best_axis_1e-16_ohm_m2": 13.0, "resistivity_times_mean_free_path_along_worst_axis_1e-16_ohm_m2": 24.9}, "ground_state": {"method": "r²SCAN", "program": "dft", "energy_above_hull_meV_per_atom": 0, "magnetic_order": "none"}, "notes_on_the_results": {"notes": ["The plasma frequency is 5.36 eV in the ab plane and 3.69 along c, with a root mean square of 4.87. On their own k-mesh, these sums have 0.28 states per eV and atom at the Fermi level.", "The resistivity times λ is 13.0 × 10⁻¹⁶ Ω m² in the ab plane and 24.9 along c, with a harmonic mean of 15.5."]}, "run_times": {"this_property": ["r²SCAN single point with band energies, 2 runs (7 atoms, 384 k-points): 9 s (bands at 75 k-points) and 11 s (bands at 180 k-points) on 4 vCPUs (AMD EPYC).", "r²SCAN single point with band energies, 3 runs (7 atoms, 384 k-points): from 8 s to 9 s (both of those: bands at 320 k-points) on 16 vCPUs (AMD EPYC), summing to 25 s.", "BoltzTraP2, band interpolation and Boltzmann transport, 3 runs (7 atoms, 5 bands): from 7 s (75 irreducible k-points) to 7 s (440 irreducible k-points) on 4 vCPUs (AMD EPYC), summing to 21 s.", "Together these used 9.4 vCPU-minutes."]}}